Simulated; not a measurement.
{"material": "Mo(110) on InTaO₄(−111) (wolframite structure)", "family": "metal films on oxides and halides", "design": {"metal": "Mo(110)", "substrate": "InTaO4(-111)"}, "interface": "Mo(110) on InTaO₄(−111) (wolframite structure)", "metal_structure": "bcc", "model": "A clean film on a clean face, at 0 K. It is strained to a common cell with at least six of its atoms to a layer, and never to a smaller one or a multiple of that, even where the two lattices match, so it usually meets the face at many different sites. The work of adhesion is the work to part them, or twice the metal's surface energy if that is less. The contact angle follows from it by the Young–Dupré equation.", "method": "r²SCAN+rVV10 with PAW at 450 eV, in the DFT code. The learned potential PET-MAD searched for the face's reconstruction and the film's placing, and DFT relaxed the lowest that it found, with the ceramic's lower half held and the film's outer layers rigid. There is no dipole correction. Each material's crystal and surface energy, and an insulator's band edges, were calculated once beforehand, and aren't among this design's timed runs.", "check_against_measurements": {"summary": "The work of adhesion was compared with published wetting, mostly read at second hand (Harding 1970, Ogino 1973, Li 1992, Gladkikh 2015, and others). Nearly all is of liquid drops, whose works were divided by 0.78, the median ratio of the liquids' measured tensions to the calculated surface energies. On 46 pairs, changes were 0.73 J/m² off, against 0.84 for predicting none, but changes of substrate alone were no better than predicting none, and Fe, Co and Ni on silica came out about 1 J/m² too low. So the least change is supported only for a change of metal. A single contact angle, fitted to all pairs, does better, at 0.60. Pairs that reacted in the laboratory were left out, though some are allowed here, such as Ti on MgO. The angle was not scored, and the height and the barrier are unchecked. Three pairs that were found later, on Y₂O₃ and BaTiO₃, were missed by 0.4 to 0.6 J/m², and leave those figures nearly as they are. Only 16 of the listed crystals were compared, so the rest are unchecked, as are films of Sb, Bi and compounds.", "properties": {"work of adhesion": {"bar": "missed, with an error in a change of 0.73 J/m² where at most 0.45 was allowed, and 73% of signs right where 80% were needed", "least_change_taken_as_resolved": "0.8 J/m²"}}, "failed": {"a work of adhesion's change between two substrates": "an error in a change of 0.68 J/m², against a bar of 0.45 and 0.60 for predicting no change"}}, "warnings": ["There is no Hubbard U, and no spin unless the metal is a magnet, so electrons that pass to the oxide's cations are poorly described."], "caution": "Some of these results are doubtful; see the notes after them.", "work_of_adhesion_J_per_m2": 2.22, "work_to_part_J_per_m2": 2.22, "work_to_part_before_sides_relax_J_per_m2": 3.95, "work_to_part_by_PET_MAD_J_per_m2": 1.53, "given_back_as_sides_relax_J_per_m2": {"film": 0.1, "ceramic": 1.63}, "contact_angle_degrees": 110, "metal_surface_energy_J_per_m2": 3.37, "ceramic_surface_energy_mean_of_both_faces_J_per_m2": 1.31, "first_layer_above_highest_ceramic_atom_angstrom": 1.31, "first_layer_to_nearest_ceramic_atom": {"Mo–O": {"least_angstrom": 2.06, "mean_angstrom": 2.32, "film_atoms": 7, "film_atoms_near_the_least": 6, "near_means_within_angstrom": 0.35}, "Mo–Ta": {"least_angstrom": 2.91, "mean_angstrom": 3.63, "film_atoms": 7, "film_atoms_near_the_least": 1, "near_means_within_angstrom": 0.35}, "Mo–In": {"least_angstrom": 2.84, "mean_angstrom": 3.38, "film_atoms": 7, "film_atoms_near_the_least": 2, "near_means_within_angstrom": 0.35}}, "in_the_top_angstrom_of_a_cell_of_the_bare_face": "5 O, 1 In and 1 Ta", "area_angstrom2": 47.4, "film_principal_strains": [0.0264, -0.0555], "angle_as_laid_between_film_shortest_in_plane_bond_and_face_shortest_repeat_degrees": 21.0, "k_mesh": [4, 4, 1], "electron_barrier_with_HSE06_edges_eV": 1.82, "ceramic_HSE06_gap_on_its_mesh_eV": 5.46, "barrier_range_over_the_middle_atoms_eV": 1.25, "barrier_definition": "The bulk's HSE06 conduction edge, lined up on the electrostatic potential at the slab's middle atoms, less the slab's r²SCAN+rVV10 Fermi level. The range is the span of those atoms' line-ups. That span is between single sites of a thin, relaxed slab, and isn't the mean's error. In 173 test designs the innermost atoms alone moved the mean by at most about 0.25 eV.", "bulk_HSE06_and_r2SCAN_edges_seconds_on_16_CPUs": 35, "crystals": ["InTaO₄ is indexed in P2/c, with a = 4.831 Å, b = 5.777 Å, c = 5.155 Å, β = 91.3°, as DFT relaxed it. It started from the Crystallography Open Database's entry 4329321, which PET-MAD relaxed first."], "structure_relaxed_by_PET_MAD": {"cell_angstrom": [[6.984, 0.0, 0.0], [3.261, 6.789, 0.0], [0.0, 0.0, 27.745]], "elements": ["O", "O", "O", "Ta", "In", "O", "O", "In", "Ta", "O", "O", "O", "O", "O", "O", "Ta", "In", "O", "O", "In", "Ta", "O", "O", "O", "O", "O", "O", "Ta", "In", "O", "O", "In", "Ta", "O", "O", "O", "Mo", "Mo", "Mo", "Mo", "Mo", "Mo", "Mo", "Mo", "Mo", "Mo", "Mo", "Mo", "Mo", "Mo", "Mo", "Mo", "Mo", "Mo", "Mo", "Mo", "Mo", "Mo", "Mo", "Mo", "Mo", "Mo", "Mo", "Mo"], "positions_angstrom": [[9.468, 6.202, 5.5], [5.184, 6.276, 5.596], [4.299, 1.535, 5.775], [3.943, 5.149, 6.405], [2.311, 1.454, 6.328], [7.21, 1.997, 6.345], [2.502, 3.676, 6.33], [7.48, 4.12, 6.86], [5.697, 0.797, 6.675], [5.365, 4.07, 7.223], [7.652, 6.115, 7.552], [3.471, 6.26, 7.814], [2.533, 1.274, 8.457], [5.326, 1.378, 8.598], [7.678, 3.434, 8.888], [7.221, 6.75, 9.385], [5.59, 3.337, 9.397], [3.507, 3.83, 9.545], [5.812, 5.528, 9.686], [3.665, 6.011, 9.848], [2.122, 2.598, 9.838], [8.596, 5.935, 10.381], [0.677, 1.197, 10.596], [3.46, 1.327, 10.797], [5.816, 3.183, 11.543], [1.654, 3.226, 11.737], [3.938, 5.308, 11.897], [7.249, 1.814, 12.368], [8.886, 5.208, 12.744], [6.789, 5.814, 12.491], [5.773, 0.696, 12.644], [3.667, 1.191, 12.914], [5.419, 4.604, 12.737], [1.405, 0.776, 13.434], [4.223, 4.056, 14.216], [6.758, 3.089, 13.971], [12.728, 4.389, 15.618], [10.088, 5.317, 15.531], [7.617, 6.347, 15.609], [12.104, 7.328, 15.466], [9.483, 8.267, 15.552], [13.92, 9.234, 15.488], [8.192, 3.464, 15.545], [5.995, 2.932, 17.762], [10.459, 3.936, 17.777], [7.946, 4.89, 17.753], [12.384, 5.865, 17.772], [9.872, 6.835, 17.746], [14.3, 7.794, 17.756], [11.791, 8.765, 17.715], [12.689, 4.403, 20.022], [10.162, 5.373, 20.022], [7.634, 6.343, 20.022], [12.091, 7.313, 20.022], [9.564, 8.282, 20.022], [14.021, 9.252, 20.022], [8.232, 3.434, 20.022], [6.004, 2.949, 22.245], [10.461, 3.918, 22.245], [7.933, 4.888, 22.245], [12.39, 5.858, 22.245], [9.863, 6.828, 22.245], [14.32, 7.798, 22.245], [11.792, 8.767, 22.245]]}, "structure_relaxed_by_DFT": {"cell_angstrom": [[6.984, 0.0, 0.0], [3.261, 6.789, 0.0], [0.0, 0.0, 27.745]], "elements": ["O", "O", "O", "Ta", "In", "O", "O", "In", "Ta", "O", "O", "O", "O", "O", "O", "Ta", "In", "O", "O", "In", "Ta", "O", "O", "O", "O", "O", "O", "Ta", "In", "O", "O", "In", "Ta", "O", "O", "O", "Mo", "Mo", "Mo", "Mo", "Mo", "Mo", "Mo", "Mo", "Mo", "Mo", "Mo", "Mo", "Mo", "Mo", "Mo", "Mo", "Mo", "Mo", "Mo", "Mo", "Mo", "Mo", "Mo", "Mo", "Mo", "Mo", "Mo", "Mo"], "positions_angstrom": [[9.468, 6.202, 5.5], [5.184, 6.276, 5.596], [4.299, 1.535, 5.775], [3.943, 5.149, 6.405], [2.311, 1.454, 6.328], [7.21, 1.997, 6.345], [2.502, 3.676, 6.33], [7.48, 4.12, 6.86], [5.697, 0.797, 6.675], [5.365, 4.07, 7.223], [7.652, 6.115, 7.552], [3.471, 6.26, 7.814], [2.533, 1.274, 8.457], [5.326, 1.378, 8.598], [7.678, 3.434, 8.888], [7.221, 6.75, 9.385], [5.59, 3.337, 9.397], [3.507, 3.83, 9.545], [5.812, 5.528, 9.686], [3.669, 5.997, 9.879], [2.116, 2.602, 9.852], [8.594, 5.927, 10.351], [0.701, 1.186, 10.58], [3.474, 1.321, 10.781], [5.826, 3.158, 11.525], [1.658, 3.219, 11.721], [3.954, 5.272, 11.901], [7.256, 1.791, 12.362], [8.924, 5.187, 12.805], [6.818, 5.804, 12.509], [5.808, 0.654, 12.608], [3.708, 1.206, 12.916], [5.459, 4.578, 12.742], [1.431, 0.757, 13.41], [4.239, 4.121, 14.249], [6.732, 3.098, 13.948], [12.728, 4.385, 15.63], [10.048, 5.316, 15.537], [7.566, 6.371, 15.645], [12.009, 7.326, 15.483], [9.481, 8.29, 15.608], [13.872, 9.25, 15.458], [8.18, 3.469, 15.547], [5.939, 2.944, 17.77], [10.422, 3.935, 17.78], [7.903, 4.897, 17.784], [12.33, 5.876, 17.774], [9.835, 6.844, 17.767], [14.255, 7.8, 17.757], [11.753, 8.782, 17.731], [12.651, 4.416, 20.009], [10.124, 5.386, 20.009], [7.596, 6.356, 20.009], [12.053, 7.325, 20.009], [9.526, 8.295, 20.009], [13.982, 9.265, 20.009], [8.194, 3.446, 20.009], [5.966, 2.961, 22.232], [10.423, 3.931, 22.232], [7.895, 4.901, 22.232], [12.352, 5.871, 22.232], [9.824, 6.84, 22.232], [14.281, 7.81, 22.232], [11.754, 8.78, 22.232]]}, "notes_on_the_results": {"warnings": ["The ceramic's top, from which the height is taken, is at its highest O, and 0.49 Å above the bare face's. Of the atoms in its outer 1 Å, 2 of 5 O have risen by 0.19 to 0.60 Å, 1 of 2 In has risen by 0.42 Å, 2 of 5 O have sunk by 0.30 to 0.41 Å and 1 of 1 Ta has sunk by 0.11 Å. The rest have kept their heights within 0.1 Å."]}, "run_times": ["search of a film's placings with PET-MAD (64 atoms): 54 s on 16 vCPUs (AMD EPYC).", "r²SCAN+rVV10 relaxation of a slab, 5 runs (28 to 64 atoms): 30 to 255 s each on 16 vCPUs (AMD EPYC).", "r²SCAN+rVV10 levels of a slab (64 atoms): 30 s on 16 vCPUs (AMD EPYC)."]}